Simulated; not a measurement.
{"molecule": "TiCl(NH2)3", "what": "How triamidochlorotitanium ionises, takes up an electron and breaks into ions, in the gas", "formula": "H6ClN3Ti", "ligands": {"NH2": "amido"}, "about": "Each species is calculated as one molecule in vacuum, in its lowest form found. Molecules are chosen to fill series, and some have never been made.", "series": ["The ions of MCl(NH2)3, in the gas", "The ions of Ti(NH2)3X, in the gas", "The ions of TiClX3, in the gas", "The ions of TiCl₄₋ₙ(NH2)ₙ, in the gas", "The ions of TiCl(NH2)ₙ, in the gas", "Ions by the loss of Cl from MCl(NH2)3, in the gas", "Ions by the loss of X from Ti(NH2)3X, in the gas", "Ions by the loss of Cl from TiClX3, in the gas", "Ions by the loss of Cl from TiCl₄₋ₙ(NH2)ₙ, in the gas", "Ions by the loss of Cl from TiCl(NH2)ₙ, in the gas", "Ions by the loss of NH2 from MCl(NH2)3, in the gas", "Ions by the loss of NH2 from Ti(NH2)3X, in the gas", "Ions by the loss of X from TiClX3, in the gas", "Ions by the loss of NH2 from TiCl₄₋ₙ(NH2)ₙ, in the gas", "Ions by the loss of NH2 from TiCl(NH2)ₙ, in the gas"], "method": {"program": "PySCF 2.15.1, with density fitting. Our own code converges most of its orbitals, by direct minimisation, moves the atoms, and does some of its sums in a faster order.", "structures": "Relaxed in ωB97X-D3(BJ) and def2-TZVP (def2-SVP on C and H past 12 atoms), with core potentials beyond Kr, and with diffuse s and p functions for an anion. Differences of its forces gave the harmonic vibrations. Hirshfeld's charges and spins rest on spherical, spin-restricted Hartree–Fock atoms in their ground configurations, with fractional fillings.", "search": "A neutral's shapes, conformers and spins were searched with the learned potential OrbMol-v2, and then with DFT. Each ion was relaxed in its likely spins, first in def2-SVP, from the neutral's structure, from forms that the potential proposed and, with up to 8 atoms, from stretched and bent ones. It's the lowest form that any start reached, even if its bonds changed. Other isomers weren't searched for, and may lie lower.", "energies": "Differences of single points on those structures, with all electrons and scalar relativity (X2C), in x2c-TZVPPall with diffuse s, p and d functions (on H, x2c-TZVPall with a diffuse s). Each electronic state is the lowest found in ωB97X-D3(BJ), and the other methods start from it. Open shells are unrestricted, and so is a singlet where that was found to lower it. The main method is ωB97M-V, whose VV10 term is added after convergence, and B2GP-PLYP is a double hybrid. Each species has the spin that is lowest in ωB97M-V, unless all three other functionals put another lower. PBE0, and r²SCAN more so, tend to spread a hole or an extra electron too widely, which makes such ions too stable. An anion counts only if it holds its electron, in ωB97M-V and at its own structure, since the energy of one that doesn't depends on the basis.", "CCSD(T)": "On BHandHLYP's determinant of the same state, in x2c-QZVPPall with diffuse s to f functions (on H, x2c-TZVPPall with diffuse s and p). The empty orbitals are cut to the natural ones with fillings over about 10⁻⁴, and MP2 adds the rest. The valence is correlated, with the outer core of groups 1 to 12 and the filled d shell of groups 13 and 14. It isn't extrapolated to a complete basis.", "shared_terms": "Every method's value includes the same spin–orbit shift, from two-component X2C with Boettger's screening, in a split-valence basis, with 30% exact and 70% non-collinear Slater exchange, whose spin part is scaled where a transition metal's spin would otherwise change. In tests that scaling itself lowered a state by up to 0.14 eV (2% of an ionisation energy), and which states had it isn't recorded. The shift can also miss much of a degenerate level's lowering, which matters most in small radicals of heavy metals. Adiabatic values and thresholds are for 0 K, with the same unscaled zero-point energies. Vertical ones have none. An affinity is positive where the anion lies below the neutral.", "neutrals_whose_search_was_refined_in_PBE0-D3(BJ)_in_dft": ["TiCl(NH2)3", "Ti(NH2)3", "TiCl(NH2)2", "NH2"]}, "checks_against_measurements": ["On 24 measured vertical ionisation energies of transition metals' compounds (d⁰ and d¹⁰ halides and oxides, metallocenes and two carbonyls), ωB97M-V is off by a mean of 0.22 eV (2.3%), which passes the limit of 5% that was set beforehand, as do its trends. It had no case like this one, so this counts as unchecked.", "On 23 measured adiabatic ionisation energies of transition metals' compounds (small oxides, carbonyls, Cp compounds and three monofluorides), ωB97M-V is off by a mean of 0.22 eV (2.9%), which passes the limit of 5% that was set beforehand, as do its trends. It had no case like this one, so this counts as unchecked.", "On 36 measured adiabatic electron affinities of transition metals' compounds (mostly oxides and carbonyls, with only two halides), ωB97M-V is off by a mean of 0.20 eV (9.8%), which passes the limit of 12% that was set beforehand, as do its trends. It had no case like this one, so this counts as unchecked.", "On 14 measured vertical detachment energies (two thirds of them of metal halides' closed-shell anions), ωB97M-V is off by a mean of 0.13 eV (2.7%), but that is too few to judge. It gave no value for 1 more. Its mean signed error is -2.0%, and its largest is 0.22 eV. Its differences between related molecules are 17% off, and 5 of the 5 that are clearly not zero have the right sign. The other methods' mean errors are PBE0-D3(BJ) 11.1% on 14, r²SCAN-D4 15.0% on 14, B2GP-PLYP-D3(BJ) 5.4% on 14, CCSD(T) 1.2% on 14.", "On 16 measured thresholds of dissociative ionisation (of halomethanes, three hydrides and three carbonyls), ωB97M-V is off by a mean of 0.25 eV (2.1%), which passes the limit of 3% that was set beforehand, as do its trends. It had no case like this one, so this counts as unchecked.", "Vertical affinities and the other thresholds have no check of their own."], "check_of_the_search": "120 of these molecules, of up to 25 atoms, were drawn at random and calculated again from other starts, with twice the search. Of 63 main-group ones, 59 kept their ionisation energies and adiabatic affinity within 0.05 eV (about 0.5% of an ionisation energy), and in 1 a value changed by over 0.2 eV or only one search found the ion. Of 57 with a transition metal, 54 kept their ionisation energies and adiabatic affinity within 0.05 eV (about 0.5% of an ionisation energy), and in none a value changed by over 0.2 eV or only one search found the ion.", "check_in_a_second_code": "Psi4 1.11 repeated ωB97M-V's single points for 56 small molecules drawn at random, from its own first guess and with no search for the electronic state. Of 99 adiabatic ionisation energies and affinities, 88 agree within 0.02 eV (about 0.2% of an ionisation energy, or 1% of an affinity), and 9 differ by over 0.1 eV. In 8 of those Psi4's total energies are the higher, as they would be if it stopped in a higher state. The median difference is 0.3 meV. ", "doubts": ["Some of these results are doubtful; see the notes after them."], "ionisation": {"vertical_ionisation_energy": {"eV": {"ωB97M-V": 9.71, "PBE0-D3(BJ)": 9.34, "r²SCAN-D4": 9.1, "B2GP-PLYP-D3(BJ)": 9.62, "CCSD(T)": 9.7}, "agreement": "They agree on its sign, and span 0.61 eV (6% of ωB97M-V's).", "of_which_eV": {"spin–orbit": 0.0}}, "adiabatic_ionisation_energy": {"eV": {"ωB97M-V": 8.69, "PBE0-D3(BJ)": 8.5, "r²SCAN-D4": 8.37, "B2GP-PLYP-D3(BJ)": 8.6, "CCSD(T)": 8.69}, "agreement": "They agree on its sign, and span 0.32 eV (4% of ωB97M-V's).", "of_which_eV": {"zero-point": -0.02, "spin–orbit": 0.0}}, "the_ion's_relaxation_from_the_neutral's_structure_in_ωB97M-V_eV": -1.0, "the_orbital_that_is_emptied_in_ωB97M-V": {"percent_on": {"N 2p": 84, "Ti 3d": 10, "Cl 3p": 4}, "rms_radius_Å": 1.5, "without_that_electron_it_is_a": "doublet"}}, "attachment": {"vertical_electron_affinity": {"eV": {"ωB97M-V": 0.04, "PBE0-D3(BJ)": -0.1, "r²SCAN-D4": -0.04, "B2GP-PLYP-D3(BJ)": -0.23, "CCSD(T)": -0.14}, "agreement": "They leave its sign open, as one is within 0.05 eV of zero, and span 0.27 eV.", "of_which_eV": {"spin–orbit": 0.0}}, "adiabatic_electron_affinity": {"eV": {"ωB97M-V": 0.97, "PBE0-D3(BJ)": 0.77, "r²SCAN-D4": 0.47, "B2GP-PLYP-D3(BJ)": 0.69, "CCSD(T)": 0.74}, "agreement": "They agree on its sign, and span 0.50 eV (52% of ωB97M-V's).", "of_which_eV": {"zero-point": 0.09, "spin–orbit": 0.0}}, "anion's_vertical_detachment_energy": {"eV": {"ωB97M-V": 1.57, "PBE0-D3(BJ)": 1.38, "r²SCAN-D4": 0.99, "B2GP-PLYP-D3(BJ)": 1.25, "CCSD(T)": 1.33}, "agreement": "They agree on its sign, and span 0.58 eV (37% of ωB97M-V's).", "of_which_eV": {"spin–orbit": 0.0}}, "the_ion's_relaxation_from_the_neutral's_structure_in_ωB97M-V_eV": -0.85, "the_extra_electron's_orbital_in_the_relaxed_anion_in_ωB97M-V": {"percent_on": {"Ti 3d": 83, "H 1s": 6, "Cl 3p": 4, "beyond the free atoms' filled and partly filled shells": 6}, "rms_radius_Å": 1.2, "without_that_electron_it_is_a": "singlet"}}, "breaking": {"a_threshold_is": "The least energy that an electron has to bring, for two parts at rest in their lowest forms. An ion can appear later than that, since no barrier or rate of breaking is calculated, and attachment happens only at the molecule's resonances, which aren't calculated either. A negative threshold means that the step gives out energy. To break a bond into neutrals or an ion pair, an electron usually has to excite the molecule first, which can take several eV more than the energy given. Only the breaks that are listed were calculated, and another, such as one within a ligand or the loss of H2 or HX, may need less.", "breaks": [{"parts": [{"species": "Ti(NH2)3", "name": "triamidotitanium", "spins": {"Ti(NH2)3": "doublet", "Ti(NH2)3⁺": "singlet", "Ti(NH2)3⁻": "singlet"}, "in_ωB97M-V_eV": {"adiabatic ionisation energy": 6.49, "adiabatic electron affinity": -0.14}}, {"species": "Cl", "name": "chlorine atom", "spins": {"Cl": "doublet", "Cl⁺": "triplet", "Cl⁻": "singlet"}, "in_ωB97M-V_eV": {"adiabatic ionisation energy": 12.99, "adiabatic electron affinity": 3.59}}], "thresholds": [{"bond dissociation energy at 0 K": "TiCl(NH2)3 → Ti(NH2)3 + Cl", "eV": {"ωB97M-V": 4.38, "PBE0-D3(BJ)": 4.47, "r²SCAN-D4": 4.73, "B2GP-PLYP-D3(BJ)": 4.63, "CCSD(T)": 4.63}, "agreement": "They agree on its sign, and span 0.35 eV (8% of ωB97M-V's).", "of_which_eV": {"zero-point": -0.12, "spin–orbit": -0.04}}, {"dissociative ionisation": "e⁻ + TiCl(NH2)3 → Ti(NH2)3⁺ + Cl + 2 e⁻", "eV": {"ωB97M-V": 10.87, "PBE0-D3(BJ)": 10.83, "r²SCAN-D4": 10.91, "B2GP-PLYP-D3(BJ)": 10.89, "CCSD(T)": 11.02}, "agreement": "They agree on its sign, and span 0.19 eV (2% of ωB97M-V's).", "of_which_eV": {"zero-point": -0.03, "spin–orbit": -0.04}, "dissociation_energy_of_TiCl(NH2)3⁺_into_these_in_ωB97M-V_eV": 2.18}, {"dissociative ionisation": "e⁻ + TiCl(NH2)3 → Ti(NH2)3 + Cl⁺ + 2 e⁻", "eV": {"ωB97M-V": 17.36, "PBE0-D3(BJ)": 17.44, "r²SCAN-D4": 17.75, "B2GP-PLYP-D3(BJ)": 17.52, "CCSD(T)": 17.53}, "agreement": "They agree on its sign, and span 0.39 eV (2% of ωB97M-V's).", "of_which_eV": {"zero-point": -0.12, "spin–orbit": -0.01}, "dissociation_energy_of_TiCl(NH2)3⁺_into_these_in_ωB97M-V_eV": 8.67}, {"dissociative attachment": "e⁻ + TiCl(NH2)3 → Ti(NH2)3⁻ + Cl", "eV": {"ωB97M-V": 4.52, "PBE0-D3(BJ)": 4.68, "r²SCAN-D4": 4.87, "B2GP-PLYP-D3(BJ)": 4.85, "CCSD(T)": 4.69}, "agreement": "They agree on its sign, and span 0.35 eV (8% of ωB97M-V's).", "of_which_eV": {"zero-point": -0.19, "spin–orbit": -0.04}, "dissociation_energy_of_TiCl(NH2)3⁻_into_these_in_ωB97M-V_eV": 5.49}, {"dissociative attachment": "e⁻ + TiCl(NH2)3 → Ti(NH2)3 + Cl⁻", "eV": {"ωB97M-V": 0.79, "PBE0-D3(BJ)": 0.95, "r²SCAN-D4": 1.16, "B2GP-PLYP-D3(BJ)": 1.12, "CCSD(T)": 1.11}, "agreement": "They agree on its sign, and span 0.37 eV (47% of ωB97M-V's).", "of_which_eV": {"zero-point": -0.12, "spin–orbit": 0.0}, "dissociation_energy_of_TiCl(NH2)3⁻_into_these_in_ωB97M-V_eV": 1.76}, {"ion pair": "e⁻ + TiCl(NH2)3 → Ti(NH2)3⁺ + Cl⁻ + e⁻", "eV": {"ωB97M-V": 7.28, "PBE0-D3(BJ)": 7.31, "r²SCAN-D4": 7.34, "B2GP-PLYP-D3(BJ)": 7.38, "CCSD(T)": 7.5}, "agreement": "They agree on its sign, and span 0.22 eV (3% of ωB97M-V's).", "of_which_eV": {"zero-point": -0.03, "spin–orbit": 0.0}}]}, {"parts": [{"species": "TiCl(NH2)2", "name": "diamidochlorotitanium", "spins": {"TiCl(NH2)2": "doublet", "TiCl(NH2)2⁺": "singlet", "TiCl(NH2)2⁻": "triplet"}, "in_ωB97M-V_eV": {"adiabatic ionisation energy": 7.37, "adiabatic electron affinity": 0.57}}, {"species": "NH2", "name": "amino radical", "spins": {"NH2": "doublet", "NH2⁺": "triplet", "NH2⁻": "singlet"}, "in_ωB97M-V_eV": {"adiabatic ionisation energy": 11.11, "adiabatic electron affinity": 0.67}}], "thresholds": [{"bond dissociation energy at 0 K": "TiCl(NH2)3 → TiCl(NH2)2 + NH2", "eV": {"ωB97M-V": 3.42, "PBE0-D3(BJ)": 3.45, "r²SCAN-D4": 3.61, "B2GP-PLYP-D3(BJ)": 3.66, "CCSD(T)": 3.73}, "agreement": "They agree on its sign, and span 0.31 eV (9% of ωB97M-V's).", "of_which_eV": {"zero-point": -0.21, "spin–orbit": 0.0}}, {"dissociative ionisation": "e⁻ + TiCl(NH2)3 → TiCl(NH2)2⁺ + NH2 + 2 e⁻", "eV": {"ωB97M-V": 10.79, "PBE0-D3(BJ)": 10.68, "r²SCAN-D4": 10.62, "B2GP-PLYP-D3(BJ)": 10.74, "CCSD(T)": 10.91}, "agreement": "They agree on its sign, and span 0.29 eV (3% of ωB97M-V's).", "of_which_eV": {"zero-point": -0.15, "spin–orbit": 0.0}, "dissociation_energy_of_TiCl(NH2)3⁺_into_these_in_ωB97M-V_eV": 2.09}, {"dissociative ionisation": "e⁻ + TiCl(NH2)3 → TiCl(NH2)2 + NH2⁺ + 2 e⁻", "eV": {"ωB97M-V": 14.53, "PBE0-D3(BJ)": 14.55, "r²SCAN-D4": 14.7, "B2GP-PLYP-D3(BJ)": 14.74, "CCSD(T)": 14.86}, "agreement": "They agree on its sign, and span 0.33 eV (2% of ωB97M-V's).", "of_which_eV": {"zero-point": -0.27, "spin–orbit": 0.0}, "dissociation_energy_of_TiCl(NH2)3⁺_into_these_in_ωB97M-V_eV": 5.84}, {"dissociative attachment": "e⁻ + TiCl(NH2)3 → TiCl(NH2)2⁻ + NH2", "eV": {"ωB97M-V": 2.85, "PBE0-D3(BJ)": 2.93, "r²SCAN-D4": 3.21, "B2GP-PLYP-D3(BJ)": 3.18, "CCSD(T)": 3.25}, "agreement": "They agree on its sign, and span 0.40 eV (14% of ωB97M-V's).", "of_which_eV": {"zero-point": -0.26, "spin–orbit": 0.0}, "dissociation_energy_of_TiCl(NH2)3⁻_into_these_in_ωB97M-V_eV": 3.82}, {"dissociative attachment": "e⁻ + TiCl(NH2)3 → TiCl(NH2)2 + NH2⁻", "eV": {"ωB97M-V": 2.75, "PBE0-D3(BJ)": 2.91, "r²SCAN-D4": 3.08, "B2GP-PLYP-D3(BJ)": 3.01, "CCSD(T)": 3.01}, "agreement": "They agree on its sign, and span 0.33 eV (12% of ωB97M-V's).", "of_which_eV": {"zero-point": -0.22, "spin–orbit": 0.0}, "dissociation_energy_of_TiCl(NH2)3⁻_into_these_in_ωB97M-V_eV": 3.72}, {"ion pair": "e⁻ + TiCl(NH2)3 → TiCl(NH2)2⁺ + NH2⁻ + e⁻", "eV": {"ωB97M-V": 10.12, "PBE0-D3(BJ)": 10.14, "r²SCAN-D4": 10.08, "B2GP-PLYP-D3(BJ)": 10.09, "CCSD(T)": 10.19}, "agreement": "They agree on its sign, and span 0.11 eV (1% of ωB97M-V's).", "of_which_eV": {"zero-point": -0.16, "spin–orbit": 0.0}}]}], "notes": ["In ωB97M-V the lowest dissociative ionisation here is e⁻ + TiCl(NH2)3 → TiCl(NH2)2⁺ + NH2 + 2 e⁻, at 10.79 eV. It's the lowest in the other methods too.", "In ωB97M-V the lowest dissociative attachment here is e⁻ + TiCl(NH2)3 → Ti(NH2)3 + Cl⁻, at 0.79 eV. It's the lowest in the other methods too."]}, "structures": [{"species": "TiCl(NH2)3", "spin": "singlet", "in_ωB97X-D3(BJ)": {"parts": [{"part": "Ti", "count": 1, "Hirshfeld_charge_e": 0.54}, {"part": "Cl", "count": 1, "distances_Å": {"Ti–Cl": 2.238}, "Hirshfeld_charge_e": -0.24}, {"part": "NH2", "count": 3, "distances_Å": {"Ti–N": 1.871}, "Hirshfeld_charge_e": -0.1}], "angles_degrees": {"Cl–Ti–N": [112], "N–Ti–N": [107]}, "zero_point_energy_eV": 2.092, "atoms_Å": "Ti 0.000 0.000 0.000; Cl -0.274 2.066 -0.816; N 1.367 -0.918 -0.888; H 1.288 -1.832 -1.311; H 2.252 -0.488 -1.125; N 0.441 0.031 1.818; H -0.020 0.639 2.483; H 1.235 -0.427 2.242; N -1.554 -1.028 -0.173; H -2.118 -1.032 -1.013; H -2.015 -1.532 0.570"}}, {"species": "TiCl(NH2)3⁺", "spin": "doublet", "⟨S²⟩_in_ωB97M-V": 0.77, "starts_relaxed": {"by the learned potential": 32, "by DFT": 2}, "in_ωB97X-D3(BJ)": {"parts": [{"part": "Ti", "count": 1, "Hirshfeld_charge_e": 0.64, "Hirshfeld_spin": -0.07}, {"part": "Cl", "count": 1, "distances_Å": {"Ti–Cl": 2.158}, "Hirshfeld_charge_e": -0.08, "Hirshfeld_spin": 0.01}, {"part": "NH2", "count": 1, "distances_Å": {"Ti–N": 1.843}, "Hirshfeld_charge_e": 0.06, "Hirshfeld_spin": 0.16}, {"part": "NH2", "count": 1, "distances_Å": {"Ti–N": 1.829}, "Hirshfeld_charge_e": 0.04, "Hirshfeld_spin": 0.03}, {"part": "NH2", "count": 1, "distances_Å": {"Ti–N": 2.082}, "Hirshfeld_charge_e": 0.34, "Hirshfeld_spin": 0.87}], "angles_degrees": {"Cl–Ti–N": [104, 116, 117], "N–Ti–N": [97, 105, 113]}, "zero_point_energy_eV": 2.071, "atoms_Å": "Ti 0.000 0.000 0.000; Cl -2.132 0.179 -0.279; N 0.618 -1.664 0.499; H 0.073 -2.519 0.425; H 1.505 -1.861 0.953; N 0.847 1.377 0.856; H 1.749 1.332 1.321; H 0.420 2.286 1.018; N 0.770 0.002 -1.934; H 1.728 0.230 -2.204; H 0.239 -0.271 -2.764"}}, {"species": "TiCl(NH2)3⁻", "spin": "doublet", "⟨S²⟩_in_ωB97M-V": 0.75, "starts_relaxed": {"by the learned potential": 32, "by DFT": 3}, "in_ωB97X-D3(BJ)": {"parts": [{"part": "Ti", "count": 1, "Hirshfeld_charge_e": 0.32, "Hirshfeld_spin": 0.9}, {"part": "Cl", "count": 1, "distances_Å": {"Ti–Cl": 2.388}, "Hirshfeld_charge_e": -0.42, "Hirshfeld_spin": 0.03}, {"part": "NH2", "count": 2, "distances_Å": {"Ti–N": 1.98}, "Hirshfeld_charge_e": -0.31, "Hirshfeld_spin": 0.03}, {"part": "NH2", "count": 1, "distances_Å": {"Ti–N": 1.968}, "Hirshfeld_charge_e": -0.29, "Hirshfeld_spin": 0.02}], "angles_degrees": {"Cl–Ti–N": [106, 107, 115], "N–Ti–N": [107, 115]}, "zero_point_energy_eV": 2.005, "atoms_Å": "Ti 0.000 0.000 0.000; Cl -0.191 2.308 -0.583; N 1.540 -0.704 -1.025; H 1.799 -0.382 -1.950; H 1.986 -1.599 -0.865; N 0.359 -0.358 1.901; H 1.272 -0.315 2.335; H -0.345 -0.362 2.629; N -1.740 -0.845 -0.420; H -2.334 -0.583 -1.198; H -2.020 -1.766 -0.106"}}], "notes_on_the_results": {"doubts": ["ωB97M-V is 0.40 eV from CCSD(T) for e⁻ + TiCl(NH2)3 → TiCl(NH2)2⁻ + NH2, so the main value is unsure.", "CCSD(T) is unsure, since its triples move it by 0.67 eV for e⁻ + TiCl(NH2)3 → TiCl(NH2)2⁻ + NH2 (and over 0.6 eV for 1 more threshold).", "The methods disagree on the spin of Ti(NH2)3⁻: the triplet is lower in PBE0-D3(BJ) and B2GP-PLYP-D3(BJ), by up to 0.10 eV. The relaxed Ti(NH2)3⁻ is taken as the singlet in every method.", "In ωB97M-V, Ti(NH2)3⁻ is a mixture of spins (⟨S²⟩ is 0.34, against 0.00 for a pure singlet), and no energy is corrected for that.", "The singlet of TiCl(NH2)2⁻ lies too close to its triplet to be sure of its spin."]}, "run_times": ["ωB97X-D3(BJ) relaxations of a neutral species, with its vibrations, and its single points in four functionals and with spin–orbit coupling, and its ions at that structure, its Hartree–Fock orbitals and its dipole in small fields, in PySCF, 5 runs (1 to 11 atoms): 20 to 1,405 s each on 4 vCPUs (AMD EPYC).", "CCSD(T) in a quadruple-zeta basis, in PySCF, 17 runs (8 to 11 atoms): 95 to 4,175 s each on 16 vCPUs (AMD EPYC, Intel Xeon).", "search over the ions' shapes, conformers and spins, with the learned potential OrbMol-v2, 4 runs (3 to 11 atoms): 16 to 69 s each on 4 vCPUs (AMD EPYC).", "ωB97X-D3(BJ) relaxations of a cation, with its vibrations, and its single points in four functionals and with spin–orbit coupling, in PySCF, 5 runs (1 to 11 atoms): 14 to 1,267 s each on 4 vCPUs (AMD EPYC, Intel Xeon).", "ωB97X-D3(BJ) relaxations of an anion, with its vibrations, and its single points in four functionals and with spin–orbit coupling, in PySCF, 5 runs (1 to 11 atoms): 13 to 1,774 s each on 4 vCPUs (AMD EPYC).", "CCSD(T) in a quadruple-zeta basis, in PySCF, 6 runs (1 to 3 atoms): 6 to 10 s each on 4 vCPUs (AMD EPYC)."]}